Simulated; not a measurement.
{"formula": "YVFe2", "space_group": "P4/mmm", "property": "magnetocrystalline anisotropy and orbital moments", "method": {"name": "r²SCAN with spin–orbit coupling, in the projected form, by second variation, summed by tetrahedra", "program": "dft", "known_error": "On 20 ferromagnetic metals in our tests, given their measured structures and orders, it had the measured easy direction for 16 and the anisotropy constant within a factor of two for 10, but another order can reverse its sign. r²SCAN has no unique form for spins that can tilt. On 60 random magnets with small cells, in the DFT code but with smearing, older PAW data and coarser k-meshes, the spin–orbit part in its multicollinear form, which we trust less, differed from the projected form's by a median of 21%, and had the other sign for 6. In the projected form, second variation came within 10% of self-consistent runs for 56 of the 58 of those that had both."}, "notes": ["In the calculated order, spins are opposed in all of the Fe–V pairs at 2.55 Å and in none of the Fe–Fe pairs at 2.58 Å. The real crystal's pattern can be another.", "The anisotropy field is 2K/M, the magnetic hardness is √(K/μ₀M²), and the bound on the energy product is for a coercivity as large as that field.", "The anisotropy is for 0 K, and includes the dipolar energy. We haven't tested the orbital moments against measurements.", "The remaining notes are on the crystal's structure and ground state.", "r²SCAN puts the magnetic metals Cr, Fe and Co too low in energy beside many of their compounds, so one that has been made can seem unstable, most of all where that element is among its competing phases.", "r²SCAN can give a metal moments that are too large, or that the real one lacks, and can choose the wrong order."], "values": {"anisotropy_constant_MJ_per_m3": 0.42, "anisotropy_energy_meV_per_magnetic_atom": 0.057, "easy_axis": "c", "direction_is_clear_of_the_k_point_error": true, "anisotropy_field_T": 2.2, "magnetic_hardness_parameter": 1.52, "bound_on_the_energy_product_kJ_per_m3": 45, "spin_magnetisation_T": 0.48, "orbital_moments_μB": {"spins along c": {"Y": -0.006, "V": -0.021, "Fe": 0.065}, "spins along a": {"Y": -0.009, "V": -0.03, "Fe": 0.063}}}, "structure": {"cell": {"a": 3.103, "c": 6.812}, "sites": [["Y", "1a", 0, 0, 0], ["V", "1b", 0, 0, 0.5], ["Fe", "2h", 0.5, 0.5, 0.3106]], "relaxed_in": "r²SCAN", "starting_structure": "a guess, made by putting other elements into a known structure and scaling its cell"}, "ground_state": {"method": "r²SCAN", "program": "dft", "energy_above_hull_meV_per_atom": 265, "magnetic_order": "ferrimagnetic"}, "notes_on_the_results": {"notes": ["Spin–orbit coupling is added to the collinear state by second variation. In r²SCAN the spin moments within atomic spheres are Y −0.32, V −1.55, Fe 2.62 μB. The magnetic atoms are taken to be those of V and Fe.", "The easy axis is c. Spins at right angles to it, along a, cost 0.057 meV per magnetic atom more, so K = 0.42 MJ/m³, to within about 0.06 from the k-points and how they are summed.", "In meV per magnetic atom, the energy along a less that along c is made of +0.0324 from spin–orbit coupling in second variation with smearing, +0.0153 from removing the smearing and +0.0094 from the dipolar fields between the atoms (without a sample's shape). Half the change in each element's spin–orbit energy is Y −0.0256, V +0.0013, Fe +0.0548. That splits what two elements cause together equally between them, and would add up to the first part if second order were exact.", "Orbital moments are means over a site's atoms, projected on orthogonalised (Löwdin) atomic orbitals, in second variation, and positive where parallel to the atom's spin.", "The dipolar part is summed over the spin density of the run without spin–orbit coupling. It leaves out each atom's field on itself, taking an atom to be all the points that lie nearest to it. With touching spheres as the atoms, it would be +0.012 meV per magnetic atom, in place of +0.009.", "In its projected form, r²SCAN sees the spin density only along the direction that is being tested, so a tilt of the spins away from that direction has no exchange field.", "The finest k-mesh has 4,608 points. The directions' energies are summed on it by tetrahedra, which have no smearing but converge more slowly with the k-mesh. The density, the spin and orbital moments and the elements' shares have a Gaussian smearing of 0.1 eV. The PAW data and the cutoff, of 561 eV, are the defaults of the DFT code."]}, "run_times": {"this_property": ["r²SCAN single point (4 atoms, 576 k-points, spin-polarised): 10 s on 4 vCPUs (Intel Xeon).", "NumPy and SciPy, dipolar sum over the spin density: 2 s on 4 vCPUs (Intel Xeon).", "r²SCAN single point with force-theorem magnetic anisotropy, continued from the converged state (4 atoms, 576 k-points, 4,608-point k-mesh for the non-self-consistent bands, spin-polarised): 85 s on 4 vCPUs (Intel Xeon).", "Together these used 6.5 vCPU-minutes."]}}